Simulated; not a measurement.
{"reaction": "[Zr(OH)₂(H₂O)₆]²⁺ + C₄H₆O₅ ⇌ [Zr(C₄H₄O₅)(H₂O)₅]²⁺ + 3 H₂O", "what": "Exchange of hydroxide, oxide or water for C₄H₆O₅, to give Zr(IV) with 1 × L-malate, at a net charge of +2", "ligand": {"name": "L-malate", "as_a_neutral_molecule": "C₄H₆O₅", "SMILES_without_its_movable_protons,_and_with_its_donors_numbered": "[O-:1][C@@H](CC([O-:4])=[O:5])C([O-:2])=[O:3]"}, "about": "An equilibrium in water at 25 °C and infinite dilution, of the sort that decides what wet etches, cleans and polishes dissolve and keep in solution. A complex here has one central atom, and is given in its lowest form found, with whatever number of bound waters that has. Ions and ligands are crossed to fill series, so many of these species would really precipitate, polymerise or react further, or form too slowly to be seen, and none of that is considered.", "series": ["Exchange of hydroxide, oxide or water for C₄H₆O₅, to give M(IV) with 1 × L-malate, at a net charge of +2", "Exchange of hydroxide, oxide or water for L, with a charge of 0, to give Zr(IV) with 1 × L, at a net charge of +2", "Exchange of hydroxide, oxide or water for C₄H₆O₅, to give Zr(IV) with n × L-malate, at a net charge of +2", "Exchange of hydroxide, oxide or water for C₄H₆O₅, to give Zr(IV) with 1 × L-malate, at a net charge of q"], "method": {"solvent": "There are two models of the water, both inside a continuum. The fuller one gives each solute 12 explicit outer waters, beyond any that are bound to its centre. The other has no outer waters. The continuum has no hydrogen bonds, and hydrates small or highly charged ions too weakly, so without outer waters a reaction that neutralises charge is often too favourable by many powers of ten.", "structures": "The learned potential OrbMol-v2, with a cheap continuum and corrections from DFT, searched the number of bound waters, the donors, the protons' places, the shape and the conformation. The lowest forms were then relaxed in B3LYP-D4 by PySCF, in C-PCM water with SMD's radii, with def2-SVP on H to F, def2-TZVP on heavier atoms (less the main groups' f functions), and diffuse functions on N, chalcogens and halogens. They were ranked by their free energy in ωB97M-V, the main method, less 8 kJ/mol for each bound water, which is our estimate of its gain from outer waters. The lowest was given outer waters, as were any close second and any likely form with one or two more bound waters, which may last only among outer ones. The lowest of those was then taken, by that method and the potential's vibrations, or by DFT's own where those were in doubt. It's used in every method. The model with no outer waters uses the form from which that cluster was begun, which needn't be its own lowest. Except under its clusters, a species is described below as it is with no outer waters.", "outer_waters": "The learned potential searched about 250 arrangements of the outer waters on that form, and B3LYP-D4 relaxed the whole of the likeliest cluster in which the solute keeps its protons and ligands. Its vibrations are from one-sided differences of DFT's forces, less the potential's estimate of their anharmonic error. A solute X has the chemical potential of X(H₂O)₁₂, less that of (H₂O)₁₂ at a twelfth of the liquid's concentration. One minimum so stands for the liquid's many arrangements. Bound waters may come off as it relaxes, which leaves more than 12 outer ones, and those further ones are subtracted at water's own chemical potential. The solute's conformation isn't searched again among the waters, so it may keep an inner hydrogen bond that they would really open. A free ligand, or an ion with only water's ligands, usually has the mean of two or three independent searches. Any CCSD(T) value with outer waters is ωB97M-V's, plus what CCSD(T) changes in the reaction without them, in which each proton is for this counted as H₃O⁺ less H₂O. There is none if a species has another form among the waters.", "free_energies": "All methods share the terms for nuclear motion: a rigid rotor with B3LYP-D4's unscaled harmonic vibrations, from differences of its forces, with Grimme's free-rotor entropy for modes under about 100 cm⁻¹. Small imaginary wavenumbers, which waters' nearly free turns often give, count as real. The terms include the spin's multiplicity and the symmetry number, which for a complex and its clusters is that of its donors on the nearest ideal polyhedron, halved if it's chiral and its ligand isn't. A linear complex has the whole molecule's, if that is larger. Other forms, conformers and orbital degeneracy aren't counted. Solutes are at 1 mol/L, and water is the pure liquid.", "stand_ins": "So it searched again, with a closed-shell element standing in for the centre, for the outer waters of [Zr(OH)₂(H₂O)₆]²⁺, and for the outer waters of [Zr(C₄H₄O₅)(H₂O)₅]²⁺. DFT relaxed both results with the real element, and the second was taken if it was clearly lower or a new form.", "energies": "Final energies are single points by PySCF, in the def2-TZVPD basis with density fitting, in SMD's continuum of water at 25 °C, with SMD18's radii for Br and I and at least 2 Å for each metal. Elements past Kr have def2's scalar-relativistic core potentials, and there is no other relativity, no spin–orbit coupling and no counterpoise correction. The second continuum is C-PCM, with 1.2 times the van der Waals radii (1.32 Å for H, and at least 2.4 Å for metals) and no surface tensions. The values in a vacuum are on the same structures. There most ions with two or more negative charges don't bind their last electrons, which only the basis holds in. ", "water": "With outer waters, a water molecule's chemical potential is the step from (H₂O)₁₂ to (H₂O)₁₃, by the means of about 16 searches of each. Without them, it's that of one molecule in the continuum, at 55.34 mol/L.", "properties": "Charges, spins and Wiberg's bond orders are of ωB97M-V's orbitals in SMD, in intrinsic atomic orbitals that are built on the free atoms' Hartree–Fock orbitals. The frontier levels are that calculation's too, where the lowest empty one is often a diffuse state, and the dipole is about the centre of mass.", "tests": "Of 464 species that were searched again with twice the starts, 13 came out over 14 kJ/mol lower with outer waters, which is 2.5 powers of ten in a constant, and 13 as much higher. The largest fall was 25 kJ/mol. Of 925 searches of outer waters on ions that had several, 1 ended over 25 kJ/mol above their middle one, or the lower of two. Such a stray is left out, but wouldn't be noticed in a complex with a ligand, which nearly always has only one. In 189 reactions with no outer waters, ωB97M-V/def2-QZVPPD was 2.9 kJ/mol from the main method on average (4.2% of their free energies' mean size). In 189 reactions with no outer waters, ωB97M-V by Psi4 was 0.9 kJ/mol from the main method on average (1.3% of their free energies' mean size).", "runs": "The runs below include those on rival forms, whose warnings needn't apply to the forms that are used."}, "results": [{"model": "with 12 outer waters", "equation": "[Zr(OH)₂(H₂O)₆]²⁺ + C₄H₆O₅ ⇌ [Zr(C₄H₄O₅)(H₂O)₅]²⁺ + 3 H₂O", "known_error": "We found too few measured constants of this sort to check it. As a rough guide, this is the check of our binding constants. Against 553 binding constants that were measured, or follow from measured constants, ωB97M-V's values with 12 outer waters were 2.5 powers of ten off on average (50% of their mean size), with a mean error of +1.8.", "scatter": "Independent searches of one solute's outer waters scatter by about 6 kJ/mol, which here is a standard deviation of about 1.4 in the value.", "log₁₀ K of exchange": {"ωB97M-V": 5.9, "PBE0-D3(BJ)": 11.3, "r²SCAN-D4": 7.0}, "agreement": "The 3 methods agree in sign, and span 5.4, or 92% of ωB97M-V's value. They share the structures and the model of the water, whose errors aren't in that spread."}, {"model": "with no outer waters", "equation": "[Zr(OH)₂(H₂O)₆]²⁺ + C₄H₆O₅ ⇌ [Zr(C₄H₄O₅)(H₂O)₅]²⁺ + 3 H₂O", "known_error": "We found too few measured constants of this sort to check it. As a rough guide, this is the check of our binding constants. Against 553 binding constants that were measured, or follow from measured constants, ωB97M-V's values with no outer waters were 9.3 powers of ten off on average (185% of their mean size), with a mean error of +9.3.", "log₁₀ K of exchange": {"ωB97M-V": 7.4, "PBE0-D3(BJ)": 9.6, "r²SCAN-D4": 7.4, "LC-ωPBE-D3(BJ)": 9.7}, "agreement": "The 4 methods agree in sign, and span 2.3, or 31% of ωB97M-V's value. They share the structures and the model of the water, whose errors aren't in that spread.", "in_another_continuum": {"ωB97M-V in C-PCM": 3.8}}], "free_energy's_parts_kJ_per_mol": {"ωB97M-V energy in a vacuum": 31.0, "ωB97M-V SMD solvation": -33.9, "B3LYP-D4 nuclear motion, with spin and symmetry": -39.3, "total with no outer waters": -42.1, "ωB97M-V change to the model with outer waters": 8.3, "total with 12 outer waters": -33.8}, "species": [{"species": "[Zr(OH)₂(H₂O)₆]²⁺", "spin": "singlet", "coordination_number": 8, "shape": "dodecahedral", "bonds_to_the_centre": [{"donor": "OH", "B3LYP-D4_lengths_Å": [1.996, 2.001], "ωB97M-V_bond_orders": [0.89, 0.87]}, {"donor": "H₂O", "B3LYP-D4_lengths_Å": [2.3, 2.323, 2.332, 2.338, 2.381, 2.392], "ωB97M-V_bond_orders": [0.33, 0.32, 0.32, 0.32, 0.28, 0.27]}], "ωB97M-V_charges_e": {"Zr": 1.77, "H₂O, on average": 0.18, "OH, on average": -0.44}, "most_positive_proton": {"on": "O", "ωB97M-V_charge_e": 0.444, "B3LYP-D4_bond_length_Å": 0.972}, "ωB97M-V_levels_eV": {"highest filled": -11.054, "lowest empty": 0.344}, "ωB97M-V_dipole_D": 14.17, "ωB97M-V_SMD_solvation_energy_kJ_per_mol": -979.8, "B3LYP-D4_zero_point_energy_kJ_per_mol": 458.8, "symmetry_number": 1.0, "searched": {"relaxations by the learned potential": 264, "constitutions ranked by DFT": 17, "forms that DFT began to relax": 6}, "other_forms": [{"form": "[Zr(OH)₂(H₂O)₅]²⁺", "spin": "singlet", "shape": "pentagonal bipyramidal", "donors": {"H₂O": 5, "OH": 2}, "free_energy_above_it_with_no_outer_waters_kJ_per_mol": {"ωB97M-V": -6.2, "PBE0-D3(BJ)": -12.3, "r²SCAN-D4": -5.9, "LC-ωPBE-D3(BJ)": -12.0}}, {"form": "[Zr(OH)₂(H₂O)₄]²⁺", "spin": "singlet", "shape": "octahedral", "donors": {"H₂O": 4, "OH": 2}, "free_energy_above_it_with_no_outer_waters_kJ_per_mol": {"ωB97M-V": -8.0, "PBE0-D3(BJ)": -19.2, "r²SCAN-D4": -4.3, "LC-ωPBE-D3(BJ)": -20.5}}], "forms_compared_with_outer_waters": {"about": "Each is from its own search, and as DFT left it. Their free energies are by ωB97M-V and the learned potential's vibrations, and are unsure by about 10 kJ/mol. ", "forms": [{"form": "[Zr(OH)₂(H₂O)₆]²⁺", "spin": "singlet", "shape": "dodecahedral", "donors": {"H₂O": 6, "OH": 2}, "free_energy_kJ_per_mol": 0}, {"form": "[Zr(OH)₂(H₂O)₅]²⁺", "spin": "singlet", "shape": "capped trigonal prismatic", "donors": {"H₂O": 5, "OH": 2}, "free_energy_kJ_per_mol": 5}]}, "its_clusters_with_outer_waters": [{"hydrogen_bonds_given_to_the_outer_waters": 10, "hydrogen_bonds_taken_from_them": 3, "ωB97M-V_charge_on_them_e": 0.53, "B3LYP-D4_bonds_to_the_centre_Å": {"OH": [2.053, 2.084], "H₂O": [2.242, 2.257, 2.299, 2.326, 2.329, 2.366]}, "ωB97M-V_chemical_potential_less_that_with_no_outer_waters_kJ_per_mol": -45.2}, {"hydrogen_bonds_given_to_the_outer_waters": 12, "hydrogen_bonds_taken_from_them": 3, "ωB97M-V_charge_on_them_e": 0.61, "B3LYP-D4_bonds_to_the_centre_Å": {"OH": [2.061, 2.082], "H₂O": [2.25, 2.255, 2.301, 2.322, 2.337, 2.343]}, "ωB97M-V_chemical_potential_less_that_with_no_outer_waters_kJ_per_mol": -49.7}]}, {"species": "C₄H₆O₅", "spin": "singlet", "the_ligands'_movable_protons_are_on": {"alcohol O": 1, "carboxyl O (like atom 4)": 1, "carboxyl O (like atom 2)": 1}, "most_positive_proton": {"on": "O", "ωB97M-V_charge_e": 0.433, "B3LYP-D4_bond_length_Å": 0.977}, "ωB97M-V_most_negative_donor's_charge_e": -0.63, "ωB97M-V_levels_eV": {"highest filled": -10.602, "lowest empty": 0.84}, "ωB97M-V_dipole_D": 5.03, "ωB97M-V_SMD_solvation_energy_kJ_per_mol": -75.2, "B3LYP-D4_zero_point_energy_kJ_per_mol": 286.2, "symmetry_number": 1, "searched": {"relaxations by the learned potential": 220, "constitutions ranked by DFT": 2, "forms that DFT began to relax": 5}, "its_clusters_with_outer_waters": [{"hydrogen_bonds_given_to_the_outer_waters": 3, "hydrogen_bonds_taken_from_them": 4, "ωB97M-V_charge_on_them_e": 0.13, "ωB97M-V_chemical_potential_less_that_with_no_outer_waters_kJ_per_mol": -12.7}, {"hydrogen_bonds_given_to_the_outer_waters": 2, "hydrogen_bonds_taken_from_them": 4, "ωB97M-V_charge_on_them_e": 0.09, "ωB97M-V_chemical_potential_less_that_with_no_outer_waters_kJ_per_mol": -6.0}, {"hydrogen_bonds_given_to_the_outer_waters": 3, "hydrogen_bonds_taken_from_them": 6, "ωB97M-V_charge_on_them_e": 0.03, "ωB97M-V_chemical_potential_less_that_with_no_outer_waters_kJ_per_mol": -4.9}]}, {"species": "[Zr(C₄H₄O₅)(H₂O)₅]²⁺", "spin": "singlet", "coordination_number": 7, "shape": "distorted capped trigonal prismatic", "opposite_each_other": ["H₂O and H₂O"], "bonds_to_the_centre": [{"donor": "alcohol O of C₄H₄O₅", "B3LYP-D4_lengths_Å": [1.981], "ωB97M-V_bond_orders": [0.91]}, {"donor": "carboxyl O (like atom 2) of C₄H₄O₅", "B3LYP-D4_lengths_Å": [2.12], "ωB97M-V_bond_orders": [0.57]}, {"donor": "H₂O", "B3LYP-D4_lengths_Å": [2.193, 2.232, 2.247, 2.251, 2.277], "ωB97M-V_bond_orders": [0.43, 0.39, 0.38, 0.37, 0.36]}], "ωB97M-V_charges_e": {"Zr": 1.84, "C₄H₄O₅": -0.94, "H₂O, on average": 0.22}, "the_ligands'_movable_protons_are_on": {"carboxyl O (like atom 4)": 1}, "most_positive_proton": {"on": "O", "ωB97M-V_charge_e": 0.453, "B3LYP-D4_bond_length_Å": 0.972}, "ωB97M-V_levels_eV": {"highest filled": -10.214, "lowest empty": 0.39}, "ωB97M-V_dipole_D": 23.97, "ωB97M-V_SMD_solvation_energy_kJ_per_mol": -996.5, "B3LYP-D4_zero_point_energy_kJ_per_mol": 555.1, "symmetry_number": 1, "searched": {"relaxations by the learned potential": 264, "constitutions ranked by DFT": 32, "forms that DFT began to relax": 9}, "other_forms": [{"form": "[Zr(C₄H₄O₅)(H₂O)₆]²⁺", "spin": "singlet", "shape": "dodecahedral", "donors": {"alcohol O of C₄H₄O₅": 1, "carboxyl O (like atom 2) of C₄H₄O₅": 1, "H₂O": 6}, "the_ligands'_movable_protons_are_on": {"carboxyl O (like atom 4)": 1}, "free_energy_above_it_with_no_outer_waters_kJ_per_mol": {"ωB97M-V": 7.1, "PBE0-D3(BJ)": 11.1, "r²SCAN-D4": 6.9, "LC-ωPBE-D3(BJ)": 9.1}}, {"form": "[Zr(C₄H₅O₅)(OH)(H₂O)₄]²⁺", "spin": "singlet", "shape": "pentagonal bipyramidal", "donors": {"alcohol OH of C₄H₅O₅": 1, "carboxyl O (like atom 2) of C₄H₅O₅": 1, "OH": 1, "H₂O": 4}, "the_ligands'_movable_protons_are_on": {"alcohol O, bound to the centre": 1, "carboxyl O (like atom 4)": 1}, "free_energy_above_it_with_no_outer_waters_kJ_per_mol": {"ωB97M-V": 2.3, "PBE0-D3(BJ)": 5.1, "r²SCAN-D4": 7.7, "LC-ωPBE-D3(BJ)": 1.8}}], "B3LYP-D4_harmonic_wavenumbers_cm⁻¹": "20 39 53 71 83 108 116 122 141 142 164 168 174 181 188 205 226 247 253 257 265 268 284 289 296 304 322 343 369 381 388 420 430 480 521 560 576 582 585 594 611 625 632 636 697 832 859 865 908 959 1052 1130 1180 1233 1283 1303 1332 1347 1369 1431 1555 1562 1567 1592 1597 1700 1722 3023 3070 3115 3203 3687 3722 3725 3727 3730 3783 3802 3804 3806 3810", "B3LYP-D4_atoms_Å": "Zr 0.000 0.000 0.000; O -0.796 1.781 -0.345; C -1.688 2.420 0.531; C -2.898 3.023 -0.174; C -3.865 2.061 -0.812; O -4.862 2.690 -1.422; O -3.801 0.839 -0.784; C -2.034 1.439 1.664; O -2.878 1.678 2.518; O -1.302 0.358 1.634; H -1.170 3.263 1.026; H -3.475 3.632 0.541; H -2.556 3.723 -0.953; O 0.184 -1.762 1.389; O -1.814 -0.886 -0.856; O 1.367 0.919 -1.527; O 0.886 -1.679 -1.257; O 1.709 0.645 1.284; H -5.475 2.043 -1.821; H 0.993 -2.298 1.448; H -0.192 -1.698 2.283; H -2.596 -0.266 -0.843; H -1.809 -1.368 -1.699; H 1.393 1.889 -1.589; H 2.265 0.591 -1.709; H 0.584 -2.592 -1.113; H 1.013 -1.577 -2.216; H 1.700 0.474 2.241; H 2.122 1.515 1.148", "forms_compared_with_outer_waters": {"about": "Each is from its own search, and as DFT left it. Their free energies are by ωB97M-V and B3LYP-D4's vibrations, since the learned potential's were in doubt here.", "forms": [{"form": "[Zr(C₄H₄O₅)(H₂O)₅]²⁺", "spin": "singlet", "shape": "capped trigonal prismatic", "donors": {"alcohol O of C₄H₄O₅": 1, "carboxyl O (like atom 2) of C₄H₄O₅": 1, "H₂O": 5}, "the_ligands'_movable_protons_are_on": {"carboxyl O (like atom 4)": 1}, "free_energy_kJ_per_mol": 0}, {"form": "[Zr(C₄H₄O₅)(H₂O)₆]²⁺", "spin": "singlet", "shape": "dodecahedral", "donors": {"alcohol O of C₄H₄O₅": 1, "carboxyl O (like atom 2) of C₄H₄O₅": 1, "H₂O": 6}, "the_ligands'_movable_protons_are_on": {"carboxyl O (like atom 4)": 1}, "free_energy_kJ_per_mol": 8}]}, "its_clusters_with_outer_waters": [{"hydrogen_bonds_given_to_the_outer_waters": 10, "hydrogen_bonds_taken_from_them": 3, "ωB97M-V_charge_on_them_e": 0.75, "B3LYP-D4_bonds_to_the_centre_Å": {"alcohol O of C₄H₄O₅": [2.045], "carboxyl O (like atom 2) of C₄H₄O₅": [2.154], "H₂O": [2.199, 2.203, 2.211, 2.217, 2.221]}, "ωB97M-V_chemical_potential_less_that_with_no_outer_waters_kJ_per_mol": -74.1}], "the_first_cluster's_B3LYP-D4_atoms_Å": "Zr 0.000 0.000 0.000; O -0.627 1.910 -0.378; C -1.406 2.661 0.517; C -2.580 3.364 -0.157; C -3.675 2.474 -0.690; O -4.566 3.129 -1.402; O -3.770 1.268 -0.468; C -1.800 1.759 1.688; O -2.564 2.132 2.586; O -1.223 0.605 1.667; H -0.783 3.459 0.966; H -3.056 4.056 0.559; H -2.209 3.992 -0.980; O -0.061 -1.672 1.455; O -1.966 -0.667 -0.789; O 1.327 0.626 -1.643; O 0.571 -1.789 -1.168; O 1.777 0.517 1.189; H -5.304 2.518 -1.734; H 0.630 -2.384 1.435; H -0.274 -1.492 2.411; H -2.664 0.023 -0.642; H -1.997 -0.912 -1.771; H 1.443 1.595 -1.825; H 2.205 0.156 -1.795; H 0.252 -2.713 -0.970; H 0.686 -1.727 -2.151; H 1.640 0.633 2.182; H 2.494 -0.168 1.081; O -2.690 -3.271 0.123; H -2.499 -2.333 -0.092; H -2.850 -3.280 1.079; O 1.759 -3.644 1.188; H 1.897 -4.248 1.933; H 1.158 -4.107 0.562; O 0.683 -1.627 -3.854; H 0.997 -2.393 -4.361; H 1.161 -0.863 -4.215; O 1.156 3.292 -1.849; H 0.807 3.599 -2.700; H 0.367 2.994 -1.332; O 3.483 -1.512 0.716; H 4.299 -1.630 1.227; H 2.949 -2.327 0.865; O -0.259 -4.248 -0.575; H -0.346 -4.868 -1.315; H -1.184 -4.020 -0.288; O -0.514 -1.182 4.051; H -1.380 -0.737 4.262; H -0.414 -1.910 4.682; O 1.349 0.802 3.759; H 0.723 0.069 3.979; H 2.135 0.647 4.305; O 3.622 -0.627 -1.882; H 3.565 -1.368 -2.505; H 3.658 -1.042 -0.986; O -2.031 -1.254 -3.337; H -1.105 -1.425 -3.622; H -2.515 -2.072 -3.526; O -2.822 0.147 4.476; H -2.758 0.896 3.831; H -2.880 0.566 5.349; O -6.550 1.662 -2.299; H -6.499 0.742 -1.990; H -6.542 1.597 -3.268"}], "run_times": ["a search by a learned potential (OrbMol-v2, with a cheap continuum), with single points by B3LYP-D4 in C-PCM water in PySCF, 2 runs (3 to 26 atoms): 18 to 331 s each on 8 vCPUs (AMD EPYC).", "relaxation of the likeliest forms by B3LYP-D4 in C-PCM water, in PySCF, 3 runs (15 to 26 atoms): 245 to 623 s each on 8 vCPUs (AMD EPYC, Intel Xeon).", "a search by a learned potential (OrbMol-v2, with a cheap continuum), with single points and forces by B3LYP-D4 in C-PCM water in PySCF (26 atoms): 395 s on 8 vCPUs (AMD EPYC).", "relaxation of the likeliest forms by B3LYP-D4 in C-PCM water, in PySCF (3 atoms): 17 s on 4 vCPUs (AMD EPYC).", "vibrations by B3LYP-D4 in C-PCM water, in PySCF (3 atoms): 5 s on 4 vCPUs (AMD EPYC).", "def2-TZVPD single points in PySCF, in four functionals in SMD water, and in ωB97M-V also in C-PCM and a vacuum, 10 runs (3 to 23 atoms): 11 to 775 s each on 4 vCPUs (AMD EPYC, Intel Xeon).", "vibrations by B3LYP-D4 in C-PCM water, in PySCF, 7 runs (15 to 29 atoms): 137 to 2,218 s each on 16 vCPUs (AMD EPYC, Intel Xeon).", "a search of outer waters by a learned potential (OrbMol-v2, with a cheap continuum), 9 runs (51 to 68 atoms): 556 to 1,493 s each on 32 vCPUs (AMD EPYC, Intel Xeon).", "relaxation with outer waters by B3LYP-D4 in C-PCM water, in PySCF, 11 runs (51 to 59 atoms): 525 to 1,920 s each on 16 vCPUs (AMD EPYC, Intel Xeon).", "a search of outer waters by a learned potential (OrbMol-v2, with a cheap continuum), with a closed-shell stand-in for the centre, 6 runs (56 to 68 atoms): 1,024 to 3,066 s each on 32 vCPUs (AMD EPYC, Intel Xeon).", "def2-TZVPD single points in PySCF, in three functionals in SMD water, 3 runs (59 to 65 atoms): 894 to 1,594 s each on 32 vCPUs (AMD EPYC).", "def2-TZVPD single points in PySCF, in three functionals in SMD water, 5 runs (51 to 56 atoms): 850 to 1,164 s each on 16 vCPUs (AMD EPYC, Intel Xeon).", "vibrations with outer waters by B3LYP-D4 in C-PCM water, in PySCF, 21 runs (51 to 68 atoms): 1,261 to 6,160 s each on 32 vCPUs (AMD EPYC, Intel Xeon).", "a search by a learned potential (OrbMol-v2, with a cheap continuum), with single points by B3LYP-D4 in C-PCM water in PySCF (15 atoms): 135 s on 16 vCPUs (AMD EPYC).", "a search by a learned potential (OrbMol-v2, with a cheap continuum), with single points and forces by B3LYP-D4 in C-PCM water in PySCF (35 atoms): 1,484 s on 16 vCPUs (AMD EPYC).", "relaxation of the likeliest forms by B3LYP-D4 in C-PCM water, in PySCF (35 atoms): 1,789 s on 16 vCPUs (Intel Xeon).", "def2-TZVPD single points in PySCF, in four functionals in SMD water, and in ωB97M-V also in C-PCM and a vacuum, 4 runs (29 to 32 atoms): 867 to 1,432 s each on 8 vCPUs (AMD EPYC).", "vibrations by B3LYP-D4 in C-PCM water, in PySCF (32 atoms): 1,363 s on 32 vCPUs (Intel Xeon).", "relaxation with outer waters by B3LYP-D4 in C-PCM water, in PySCF, 4 runs (65 to 68 atoms): 1,115 to 2,250 s each on 32 vCPUs (AMD EPYC, Intel Xeon).", "def2-TZVPD single points in PySCF, in three functionals in SMD water (68 atoms): 1,243 s on 60 vCPUs (AMD EPYC)."]}